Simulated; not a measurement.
{"formula": "Zn2HfO4", "space_group": "C2/m", "property": "orbital make-up of the electronic states", "method": {"name": "r²SCAN, with Löwdin's projections of the states", "program": "our DFT code", "known_error": "In our tests on 61 crystals, our DFT code and VASP agreed within 0.05 eV on a centre and 1 point on a share nine times in ten, but another choice of orbitals often changes a share by 10 to 60% of itself, and typically moves a centre by 0.1 eV, or by 0.3 for an early metal's d and 0.7 for a metal's p."}, "notes": ["Our DFT code projects the states on free atoms' orbitals, made orthogonal by Löwdin's method, and our own script averages over energy, so counts and shares are approximate.", "A shell's centre is the mean energy of the middle 80% of its filled states, over all its element's atoms, and its marks are the means around their 10% and 90% points. Its count includes its share of the bonds, so a formally empty shell has one too.", "What a shell has below the lowest energy that is counted, as in the 2s bands of N, O and F, is left out, so its count can be short.", "In our tests against measurement (in arXiv:1505.05245 and arXiv:2007.11150), r²SCAN put the d states of Zn and Cd 1.6 to 3.2 eV too high.", "Energies are from the valence-band top, and states are counted down to −12 eV, or −17 for Zn 3d. A shell may have gaps between its marks, so its centre is a mean and needn't be a level. Weight in a distant band can pull a mark far out, and the centre too.", "The shares of the highest filled and the lowest empty state are means over any states that are degenerate with them. Those within 0.3 eV can differ, since a flatter band nearby can outweigh that state.", "These states are calculated without spin–orbit coupling, which would split Hf 5d.", "The remaining notes are on the crystal's structure and ground state.", "The gap in r²SCAN is typically 20 to 30% too narrow, by our tests."], "caution": "Some of these results are doubtful; see the notes after them.", "values": {"filled_shells": {"Zn 3d": {"electrons_per_atom": 9.9, "centre_eV": -4.39, "lower_mark_eV": -5.4, "upper_mark_eV": -2.0}, "Hf 5d": {"electrons_per_atom": 1.7, "centre_eV": -3.39, "lower_mark_eV": -5.5, "upper_mark_eV": -1.4}, "O 2p": {"electrons_per_atom": 5.2, "centre_eV": -2.54, "lower_mark_eV": -5.3, "upper_mark_eV": -0.6}}, "shares_within_0.3_eV_of_the_valence_band_top_percent": {"O 2p": 82, "Zn 3d": 15, "Hf 5d": 1, "the rest": 2}, "shares_within_0.3_eV_of_the_conduction_band_bottom_percent": {"O 2p": 8, "Zn 3d": 1, "Hf 5d": 1, "the rest": 91}, "shares_of_the_highest_filled_state_percent": {"O 2p": 82, "Zn 3d": 16, "the rest": 2}, "shares_of_the_lowest_empty_state_percent": {"O 2p": 5, "Zn 3d": 1, "Hf 5d": 1, "the rest": 94}}, "structure": {"cell": {"a": 11.036, "b": 3.248, "c": 5.208, "beta": 107.43}, "sites": [["Zn", "4i", 0.3345, 0, 0.4068], ["Hf", "2a", 0, 0, 0], ["O", "4i", 0.1448, 0, 0.3671], ["O", "4i", 0.4151, 0, 0.1344]], "relaxed_in": "r²SCAN", "starting_structure": "a calculated one from the Alexandria database"}, "ground_state": {"method": "r²SCAN", "program": "our DFT code", "energy_above_hull_meV_per_atom": 68, "magnetic_order": "none"}, "notes_on_the_results": {"notes": ["The rest of the states lies in shells that aren't named, such as most elements' outer s, or in no orbital, as between the atoms. At the conduction-band bottom it is so large that the named shells are a poor description. Most metals' empty p shells aren't projected on, so their neighbours' counts and shares take in part of that weight."]}, "run_times": {"this_property": ["Our DFT code, r²SCAN single point with density of states (7 atoms, 320 k-points, 3,564-point k-mesh for the density of states): 12 s on 16 vCPUs (AMD EPYC)."]}}